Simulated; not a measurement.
{"formula": "MnTe2", "space_group": "Pa-3", "property": "relaxed structure and ground state", "method": {"name": "r²SCAN", "program": "VASP 6.6.1", "in_general": "The crystal is relaxed with density functional theory in VASP, a plane-wave PAW code, using r²SCAN, a meta-GGA functional, with spin. DFT starts from a learned potential's guess (PET-MAD or PET-OMat) where that lies near the starting structure, and from the starting structure too where the guess goes far. A few collinear magnetic orders are tried wherever a moment survives, and the relaxation keeps the starting symmetry unless such an order lowers it. All this is at 0 K, for perfectly ordered crystals, without zero-point energy, spin–orbit coupling, a Hubbard U or long-range dispersion forces. VASP gives the energies, forces and stresses, and our own optimiser moves the atoms and the cell, with the stress corrected for the finite cutoff.", "caveats": ["In our tests r²SCAN made most magnetic metals' net moments too large, a few by over half. A weak moment can be several times too large, and even a large one may not be real.", "The ground state's runs didn't search the filling of the open d or f shell, so a state of lower energy, perhaps with a gap, may have been missed."]}, "notes": ["In our tests r²SCAN made most magnetic metals' net moments too large, a few by over half. A weak moment can be several times too large, and even a large one may not be real."], "caution": "Some of these results are doubtful; see the notes after them.", "values": {"volume_Å3_per_atom": 28.0, "density_g_per_cm3": 6.13, "formation_energy_eV_per_atom": -0.409, "cohesive_energy_eV_per_atom": 3.0, "band_gap_eV": 0.0, "magnetic_order": "antiferromagnetic", "net_spin_moment_μB_per_formula_unit": 0.0, "largest_atomic_spin_moment_μB": 4.4}, "structure": {"cell": {"a": 6.952}, "sites": [["Mn", "4a", 0, 0, 0], ["Te", "8c", 0.3845, 0.3845, 0.3845]], "relaxed_in": "r²SCAN", "starting_structure": "a measured one from the Crystallography Open Database", "before_relaxation": {"space_group": "Pa-3", "cell": {"a": 6.943}, "sites": [["Mn", "4a", 0, 0, 0], ["Te", "8c", 0.386, 0.386, 0.386]]}}, "measured": ["Measured at an unlisted temperature: a = 6.943 Å (Elliott, Journal of the American Chemical Society, 1937; COD 1011352). Cells that old were often given in kX units, and so may be 0.2% too short. The relaxed volume is 0.4% larger. In the measured cell, the relaxed fractional coordinates put every atom within 0.02 Å of its measured place."], "notes_on_the_results": {"notes": ["Relaxed MnTe₂: space group Pa-3, 12 atoms in the primitive cell, 28.00 Å³ per atom, 6.13 g/cm³", "Neighbours: Mn has 6 Te at 2.90 Å [MnTe₆ octahedron, angles 86 to 94°]. Te has 1 Te at 2.78 Å and 3 Mn at 2.90 Å.", "DFT ends in this structure both from the starting structure and from a learned potential's guess.", "Formation energy: −0.409 eV per atom, from antiferromagnetic δ-Mn (space group Im-3m, lower in r²SCAN than its usual form) and trigonal Te (space group P3_121).", "Cohesive energy: 3.00 eV per atom, from free atoms. The elements' own are Mn 3.23, Te 2.27. These all leave out spin–orbit coupling, which usually lowers a free atom's energy more than a bound one's, and so would probably lower the crystal's cohesive energy by up to about 0.17 eV per atom.", "Magnetism: antiferromagnetic, with no net moment. Spins are opposed in 2/3 of the Mn–Mn pairs at 4.92 Å and in none at 6.95 Å. The spins form alternating (100) layers, 3.5 Å apart. The moments within atomic spheres, whose radii are about 0.4 of each atom's shortest bond and so grow with it, are Mn ±4.40 μB.", "This is the lowest state found from seven collinear starts. On the structure relaxed from parallel spins, rougher runs with fewer k-points give the states these energies in meV per Mn, by the share of Mn–Mn pairs that are opposed: 2/3 at 4.95 Å and 1/3 at 7.00 Å, −91; this order (2/3 at 4.95 Å and none at 7.00 Å), −91; half at 4.95 Å and 2/3 at 7.00 Å, −73; half at 4.95 Å and all at 7.00 Å, −72; parallel, 0. With each relaxed and with the full k-points, this state lies 97 meV per Mn below parallel spins. The order that is lowest in the list has no final run to set against this one, so the pattern of the opposed spins is in doubt. The list leaves out further states, from −68 up.", "This order strains the crystal by up to 0.4% and shifts atoms by up to 0.01 Å, which is averaged out in the structure above. Before that averaging, Mn has 6 Te (2 at 2.89 and 4 at 2.91 Å).", "Band gap (r²SCAN): none, as the valence and conduction bands overlap, by at least 0.04 eV. The density of states at the Fermi level, averaged over about 0.1 eV, is 0.02 per eV per atom."], "on_the_method": {"caveats": ["The order that is lowest in the list has no final run to set against this one, so the pattern of the opposed spins is in doubt."]}}, "run_times": {"this_calculation": ["VASP, r²SCAN single point, 5 runs (12 atoms, spin-polarised, light settings): from 2.9 min (3×3×3 k-mesh) to 13 min (128 k-points) on 4 vCPUs, summing to 37 min.", "VASP, r²SCAN single point, 10 runs (spin-polarised): from 4.1 min (12 atoms, 5×5×5 k-mesh, light settings) to 21 min (24 atoms, 64 k-points, light settings) on 16 vCPUs, summing to 1.8 h.", "The learned potential PET-OMat, finite-difference Hessian to precondition DFT's relaxation, 5 runs (12 atoms): 8 to 12 s each on 4 vCPUs (AMD EPYC), summing to 50 s.", "VASP, r²SCAN relaxation, 5 runs (12 atoms, spin-polarised): from 4.2 min (3×3×3 k-mesh, 3 steps) to 32 min (5×5×5 k-mesh, 12 steps) on 16 vCPUs, summing to 64 min.", "VASP, r²SCAN single point with band energies (12 atoms, 128 k-points, bands at 150 k-points, spin-polarised): 32 min on 16 vCPUs (AMD EPYC).", "Together these used 57 vCPU-hours."]}}